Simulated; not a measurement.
{"formula": "HfMo2O8", "space_group": "C2/c", "property": "point defect", "of": {"defect": "Mo on Hf's site"}, "method": {"name": "DD-RSH-CAM supercell at one k-point, with the atoms held where r²SCAN left them after a search in PBEsol, and corrected for its size", "program": "VASP 6.6.1, with our DFT code for the band gap and the permittivities, and pydefect 0.10.1 for the correction", "known_error": "This sort of defect wasn't checked systematically, but donors' levels deeper than 0.1 eV were 0.4 eV from measured ones on average, and anion vacancies' 0.2 eV."}, "notes": ["Charges from +2 to −2 were calculated, in a supercell of 88 atoms whose images lie 10.8 Å apart. There, at one mean-value k-point, away from Γ, VASP relaxed 20 defect structures with PBEsol, and then, with r²SCAN, the best at each charge that the defect held. A relaxation stops, often at its first step in the second functional, once it is predicted to gain under 4 meV more in the first or 8 meV in the second, and that gain is counted. One that runs out of steps may have up to 50 meV left. The size correction (after Kumagai and Oba) uses a static permittivity of 10.8 to 15.3 by axis.", "Where Mo has a partly filled d or f shell, its levels are less sure, since its structures and spins are r²SCAN's, and a hybrid too can misplace such a shell.", "Each charge's spin was chosen in PBEsol, at a k-point that splits degenerate levels, so a higher one may be the true one. Only the nearest neighbours are listed, so longer bonds may be left out.", "The remaining notes are on the crystal's structure and ground state.", "In a wide-gap oxide of Ti, V, Nb, Ta, Mo or W, the gap in r²SCAN is typically 0 to 15% below the measured edge of absorption, by our tests."], "caution": "Some of these results are doubtful; see the notes after them.", "values": {"host_band_gap_eV": 5.55, "stable_charges": null, "transition_levels": [{"charges": "+2/+1", "above_valence_band_eV": 2.5, "below_conduction_band_eV": 3.05}, {"charges": "+1/0", "above_valence_band_eV": 3.22, "below_conduction_band_eV": 2.33}, {"charges": "0/-1", "above_valence_band_eV": null, "below_conduction_band_eV": null}]}, "structure": {"cell": {"a": 11.453, "b": 7.882, "c": 7.444, "beta": 122.28}, "sites": [["Hf", "4e", 0, 0.0192, 0.25], ["Mo", "8f", 0.2179, 0.278, 0.7577], ["O", "8f", 0.0931, 0.1127, 0.58], ["O", "8f", 0.1333, 0.4629, 0.6639], ["O", "8f", 0.1451, 0.2034, 0.2873], ["O", "8f", 0.1534, 0.1644, 0.9381]], "relaxed_in": "r²SCAN", "starting_structure": "a calculated one from the Materials Project"}, "ground_state": {"method": "r²SCAN", "program": "our DFT code", "energy_above_hull_meV_per_atom": 0, "magnetic_order": "none"}, "notes_on_the_results": {"notes": ["VASP then ran DD-RSH-CAM on five of the defect's structures and on the perfect cell, with the atoms held. Those are the states that were stable in r²SCAN or might become so, and the hybrid hasn't tested any other charge. The valence-band top is the perfect cell's highest level, moved by r²SCAN's step from its k-point to the true top, and the gap of 5.6 eV is DD-RSH-CAM's by our DFT code. These values leave out spin–orbit coupling, which hardly changes the ground state's gap. DD-RSH-CAM's share of exact exchange falls from 100% at short range to 22% at long range, which is the inverse of the crystal's electronic permittivity, and is half way between at 0.3 Å. Where a band edge is made of d levels whose shell isn't full, DD-RSH-CAM's gap can be far too wide: by 1 to 3 eV in the monoxides from MnO to NiO (Liu et al., 2020, J. Phys.: Condens. Matter 32, 015502). In our tests it is 0.7 eV too wide in TiO₂, whose shell is empty, and in LiCoO₂, whose cobalt has no moment, it is 6.5 eV where HSE06 gives 4.2.", "The study in r²SCAN has these doubts. At a charge of −1, but for the move of the conduction-band bottom to HSE06's, electrons are bound hardly more deeply than in the perfect crystal, if at all, and may lie on the host. So that charge isn't counted. Whether a charge more negative than 0 is stable isn't known, since that turns on an energy that this method can't give. The hybrid ran only on its structures, so a level beside a charge of −1 isn't settled here either.", "As the Fermi level rises through the gap, the defect's charge seems to go from +2 to +1, then 0, then −1. (+2/+1) lies 2.50 eV above the valence-band top and 3.05 eV below the conduction-band bottom. (+1/0) lies 3.22 eV above the valence-band top and 2.33 eV below the conduction-band bottom. (0/−1) isn't settled, and came out 4.74 eV above the valence-band top and 0.81 eV below the conduction-band bottom.", "Counting from the valence-band top, the study from r²SCAN's energies, in HSE06's gap of 4.4 eV, has (+2/+1) at 2.40 eV; (+1/0) at 2.99 eV; (0/−1) at 4.01 eV. That puts (+2/+1) 1.98 eV, (+1/0) 1.39 eV and (0/−1) 0.36 eV below HSE06's conduction-band bottom. Not all of that study's levels are settled.", "At a charge of +2, it has 8 O at 1.91 to 2.22 Å, where Hf had 8 O at 2.11 to 2.29 Å. At a charge of +1, with one unpaired electron and 86% of the atoms' spin on one Mo, it has 8 O at 2.01 to 2.21 Å, where Hf had 8 O at 2.11 to 2.29 Å. At a charge of 0, with two unpaired electrons and 86% of the atoms' spin on one Mo, it has 7 O at 1.97 to 2.17 Å, where Hf had 8 O at 2.11 to 2.29 Å (of which 1 O is now 2.79 Å away). At a charge of −1, with one unpaired electron and 87% of the atoms' spin on two Mo, it has 7 O at 1.91 to 2.23 Å, where Hf had 8 O at 2.11 to 2.29 Å (of which 1 O is now 2.84 Å away).", "At a charge of −1, DD-RSH-CAM leaves a force of 2.4 eV/Å, net of any in the perfect cell, on an atom, so that state might gain up to some tenths of an eV by relaxing.", "Another form of this crystal is 3 meV per atom lower, so this one may be unstable to a distortion that this supercell can't hold."]}, "run_times": {"this_property": ["Our DFT code, r²SCAN DFPT permittivity and Born charges with their ground state (22 atoms, 36 k-points, further k-points of its own for the field's response): 4 s on one H100 GPU.", "Our DFT code, RPA@r²SCAN dielectric matrix at one q-point with its ground state (22 atoms, 2 k-points, 1,185 empty bands, 150 eV screening cutoff): 27 s on 16 vCPUs (AMD EPYC).", "Our DFT code, DD-RSH-CAM single point (22 atoms, 3×3×3 k-mesh): 70 s on 16 vCPUs (AMD EPYC).", "Our DFT code, DD-RSH-CAM's screened stand-in single point with band energies (22 atoms, 3×3×3 k-mesh, bands at 3 k-points): 1.7 min on 16 vCPUs (AMD EPYC).", "Our DFT code, r²SCAN single point (22 atoms, 36 k-points): 14 s on 4 vCPUs (AMD EPYC).", "Our DFT code, HSE06 single point with band energies (22 atoms, 3×3×3 k-mesh, bands at 3 k-points): 88 s on 16 vCPUs (AMD EPYC).", "Our DFT code, r²SCAN single point with band energies (22 atoms, 75 k-points, bands at 4 k-points): 17 s on 4 vCPUs (AMD EPYC).", "Our DFT code, r²SCAN DFPT Γ-point phonons, permittivity and Born charges with their ground state (22 atoms, 36 k-points, further k-points of its own for the field's response): 57 s on 16 vCPUs (AMD EPYC).", "pydefect, finite-size charge corrections, 22 runs: 2 to 4 s each on 4 vCPUs (AMD EPYC), summing to 68 s.", "Its runs, timed or not, include those on the perfect crystal, and the semilocal search for the defect's structures."]}}